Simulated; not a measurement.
{"series": "on α-cristobalite SiO₂(101) with 4.9 single silanols per nm², at a grafted M–OH: Zr(NMe₂)₄ binds at O–H and loses NMe₂ as HNMe₂", "what_changes": "the hydroxide or amide that is grafted beneath", "about": "These values are gathered from the members' own records, and the series may have further members that aren't given here. A pair of members is compared in the methods that have both. The methods disagree on it if two put it in opposite orders, each by more than any stated margin, and it's otherwise too close to tell if one is within that margin. Signs are counted likewise. A percentage is null where the mean size is within the margin. Agreement between methods doesn't show that they're right.", "quantities": [{"quantity": "the barrier from the lowest earlier minimum on the surface to the saddle, in eV", "methods_and_checks": [{"for": ["Al(OH)₂", "B(OH)₂", "Ga(OH)₂", "Ge(OH)₃", "Si(OH)₃", "Sn(OH)₃", "Zn(OH)"], "about": "Plane-wave PAW DFT on slabs in VASP 6.6.1, with no zero-point terms. A learned potential proposed the structures, r²SCAN+rVV10 converged them, and any other method is a single point on those. This sort of step missed our check against measurements. Against 4 measured apparent activation energies, of silanes with silica's OH and of water with Al–CH₃, with zero-point terms added, r²SCAN+rVV10 was off by 0.27 eV on average (31% of their mean size), and too low in 2. On the same structures the error was 0.26 eV (30%) in HSE06-D3(BJ), 0.28 eV (33%) in rev-vdW-DF2, 0.48 eV (56%) in RPBE. Of 5 differences over 0.3 eV between those cases, r²SCAN+rVV10 had the right sign in 3, and was off by 0.45 eV (55%) on average. One reference was measured in supercritical CO₂, and one is our slope through two measured rates. No barrier of a metal precursor, or on a nitride, was checked. As a rough test of energies, one molecule's ligand exchanges in r²SCAN+rVV10 released this share of a whole cycle's measured heat, which includes the film's condensation: 72% for Al₂O₃. These checks, and any counts of repeated searches, are from calculations in our DFT code, another code. On our DFT code's structures for 81 cases, VASP's barriers and energies differed from that code's by a mean 0.016 eV in r²SCAN+rVV10 (1.4% of their mean size), by 0.009 eV or less in HSE06-D3(BJ) and RPBE (under 1%), and by 0.031 eV in rev-vdW-DF2 (3%). In the 38 quickest of 64 cases that were repeated whole, r²SCAN+rVV10's values differed by a median 0.013 eV (1%). But three of those searches ended with another path or site, and had values up to fourfold, or 1.5 eV, apart. RPBE has no dispersion term, so can put a state that dispersion binds, as it does a large adsorbed molecule, far too high. The methods' agreement is therefore also counted without it. A value “on a cluster” is a hybrid's on the slab, corrected to the named method on a cluster that is cut from it, and so isn't independent of that hybrid's."}, {"for": ["In(OH)₂", "La(OH)₂", "Mg(OH)", "Ta(OH)₄", "Y(OH)₂", "Zr(OH)₃"], "about": "Plane-wave PAW DFT on slabs in VASP 6.6.1, with no zero-point terms. A learned potential proposed the structures, r²SCAN+rVV10 converged them, and any other method is a single point on those. This sort of step missed our check against measurements. Against 4 measured apparent activation energies, of silanes with silica's OH and of water with Al–CH₃, with zero-point terms added, r²SCAN+rVV10 was off by 0.27 eV on average (31% of their mean size), and too low in 2. On the same structures the error was 0.26 eV (30%) in HSE06-D3(BJ), 0.28 eV (33%) in rev-vdW-DF2, 0.48 eV (56%) in RPBE. Of 5 differences over 0.3 eV between those cases, r²SCAN+rVV10 had the right sign in 3, and was off by 0.45 eV (55%) on average. One reference was measured in supercritical CO₂, and one is our slope through two measured rates. No barrier of a metal precursor, or on a nitride, was checked. As a rough test of energies, one molecule's ligand exchanges in r²SCAN+rVV10 released this share of a whole cycle's measured heat, which includes the film's condensation: 72% for Al₂O₃. These checks, and any counts of repeated searches, are from calculations in our DFT code, another code. On our DFT code's structures for 81 cases, VASP's barriers and energies differed from that code's by a mean 0.016 eV in r²SCAN+rVV10 (1.4% of their mean size), by 0.009 eV or less in HSE06-D3(BJ) and RPBE (under 1%), and by 0.031 eV in rev-vdW-DF2 (3%). In the 38 quickest of 64 cases that were repeated whole, r²SCAN+rVV10's values differed by a median 0.013 eV (1%). But three of those searches ended with another path or site, and had values up to fourfold, or 1.5 eV, apart. RPBE has no dispersion term, so can put a state that dispersion binds, as it does a large adsorbed molecule, far too high. The methods' agreement is therefore also counted without it."}], "members": [{"member": "Al(OH)₂", "note": "Its value was withheld."}, {"member": "B(OH)₂", "note": "Its own record lists a doubt.", "r²SCAN+rVV10": 0.49, "HSE06-D3(BJ)": 0.54, "rev-vdW-DF2": 0.47, "RPBE": 0.61, "ωB97M-V on a cluster": 0.63}, {"member": "Ga(OH)₂", "note": "Its value was withheld."}, {"member": "Ge(OH)₃", "note": "A path with no barrier was found."}, {"member": "In(OH)₂", "note": "Its value was withheld."}, {"member": "La(OH)₂", "note": "Its value was withheld."}, {"member": "Mg(OH)", "note": "Its value was withheld."}, {"member": "Si(OH)₃", "note": "A path with no barrier was found."}, {"member": "Sn(OH)₃", "note": "A path with no barrier was found."}, {"member": "Ta(OH)₄", "note": "A path with no barrier was found."}, {"member": "Y(OH)₂", "note": "Its value was withheld."}, {"member": "Zn(OH)", "note": "Its own record lists a doubt. Its largest rise ends at a product far above its lowest. It counts from a metastable hydroxide, unlike some other steps on grafted hydroxides, so a difference from those can be that of their forms. In such a lowest product the bridging O usually keeps an H, and the graft can gain a further bond to the surface, which the value includes.", "r²SCAN+rVV10": 0.31, "HSE06-D3(BJ)": 0.27, "rev-vdW-DF2": 0.23, "RPBE": 0.0, "ωB97M-V on a cluster": 0.42}, {"member": "Zr(OH)₃", "note": "Its own record lists a doubt. Its largest rise ends at a product far above its lowest. In such a lowest product the bridging O usually keeps an H, and the graft can gain a further bond to the surface, which the value includes.", "r²SCAN+rVV10": 0.14, "HSE06-D3(BJ)": 0.13, "rev-vdW-DF2": 0.09, "RPBE": 0.05}], "agreement": {"margin": 0.03, "all methods but RPBE and ωB97M-V on a cluster": {"on_each_member's_sign": {"agree": 3, "disagree": 0}, "on_each_pair's_order": {"agree": 3, "disagree": 0}}, "all methods": {"on_each_member's_sign": {"agree": 2, "disagree": 0, "too_close_to_tell": 1}, "on_each_pair's_order": {"agree": 2, "disagree": 1}}, "HSE06-D3(BJ) against r²SCAN+rVV10": {"on_each_member's_sign": {"agree": 3, "disagree": 0}, "on_each_pair's_order": {"agree": 3, "disagree": 0}, "mean_difference": 0.0, "mean_absolute_difference_as_percent_of_the_mean_size": 10.6, "mean_absolute_difference_in_changes_between_members_as_percent_of_their_mean_size": 25.7}, "rev-vdW-DF2 against r²SCAN+rVV10": {"on_each_member's_sign": {"agree": 3, "disagree": 0}, "on_each_pair's_order": {"agree": 3, "disagree": 0}, "mean_difference": -0.05, "mean_absolute_difference_as_percent_of_the_mean_size": 16.0, "mean_absolute_difference_in_changes_between_members_as_percent_of_their_mean_size": 17.1}, "RPBE against r²SCAN+rVV10": {"on_each_member's_sign": {"agree": 2, "disagree": 0, "too_close_to_tell": 1}, "on_each_pair's_order": {"agree": 2, "disagree": 1}, "mean_difference": -0.0933, "mean_absolute_difference_as_percent_of_the_mean_size": 55.3, "mean_absolute_difference_in_changes_between_members_as_percent_of_their_mean_size": 122.9}, "ωB97M-V on a cluster against r²SCAN+rVV10": {"on_each_member's_sign": {"agree": 2, "disagree": 0}, "on_each_pair's_order": {"agree": 1, "disagree": 0}, "mean_difference": 0.125, "mean_absolute_difference_as_percent_of_the_mean_size": 31.2, "mean_absolute_difference_in_changes_between_members_as_percent_of_their_mean_size": 16.7}}}, {"quantity": "the largest rise on the whole way from the reactants to the products, any desorption included, in eV", "methods_and_checks": [{"for": ["Al(OH)₂", "B(OH)₂", "Ga(OH)₂", "Ge(OH)₃", "Si(OH)₃", "Sn(OH)₃", "Zn(OH)"], "about": "Plane-wave PAW DFT on slabs in VASP 6.6.1, with no zero-point terms. A learned potential proposed the structures, r²SCAN+rVV10 converged them, and any other method is a single point on those. This sort of step missed our check against measurements. Against 4 measured apparent activation energies, of silanes with silica's OH and of water with Al–CH₃, with zero-point terms added, r²SCAN+rVV10 was off by 0.27 eV on average (31% of their mean size), and too low in 2. On the same structures the error was 0.26 eV (30%) in HSE06-D3(BJ), 0.28 eV (33%) in rev-vdW-DF2, 0.48 eV (56%) in RPBE. Of 5 differences over 0.3 eV between those cases, r²SCAN+rVV10 had the right sign in 3, and was off by 0.45 eV (55%) on average. One reference was measured in supercritical CO₂, and one is our slope through two measured rates. No barrier of a metal precursor, or on a nitride, was checked. As a rough test of energies, one molecule's ligand exchanges in r²SCAN+rVV10 released this share of a whole cycle's measured heat, which includes the film's condensation: 72% for Al₂O₃. These checks, and any counts of repeated searches, are from calculations in our DFT code, another code. On our DFT code's structures for 81 cases, VASP's barriers and energies differed from that code's by a mean 0.016 eV in r²SCAN+rVV10 (1.4% of their mean size), by 0.009 eV or less in HSE06-D3(BJ) and RPBE (under 1%), and by 0.031 eV in rev-vdW-DF2 (3%). In the 38 quickest of 64 cases that were repeated whole, r²SCAN+rVV10's values differed by a median 0.013 eV (1%). But three of those searches ended with another path or site, and had values up to fourfold, or 1.5 eV, apart. RPBE has no dispersion term, so can put a state that dispersion binds, as it does a large adsorbed molecule, far too high. The methods' agreement is therefore also counted without it. A value “on a cluster” is a hybrid's on the slab, corrected to the named method on a cluster that is cut from it, and so isn't independent of that hybrid's."}, {"for": ["In(OH)₂", "La(OH)₂", "Mg(OH)", "Ta(OH)₄", "Y(OH)₂", "Zr(OH)₃"], "about": "Plane-wave PAW DFT on slabs in VASP 6.6.1, with no zero-point terms. A learned potential proposed the structures, r²SCAN+rVV10 converged them, and any other method is a single point on those. This sort of step missed our check against measurements. Against 4 measured apparent activation energies, of silanes with silica's OH and of water with Al–CH₃, with zero-point terms added, r²SCAN+rVV10 was off by 0.27 eV on average (31% of their mean size), and too low in 2. On the same structures the error was 0.26 eV (30%) in HSE06-D3(BJ), 0.28 eV (33%) in rev-vdW-DF2, 0.48 eV (56%) in RPBE. Of 5 differences over 0.3 eV between those cases, r²SCAN+rVV10 had the right sign in 3, and was off by 0.45 eV (55%) on average. One reference was measured in supercritical CO₂, and one is our slope through two measured rates. No barrier of a metal precursor, or on a nitride, was checked. As a rough test of energies, one molecule's ligand exchanges in r²SCAN+rVV10 released this share of a whole cycle's measured heat, which includes the film's condensation: 72% for Al₂O₃. These checks, and any counts of repeated searches, are from calculations in our DFT code, another code. On our DFT code's structures for 81 cases, VASP's barriers and energies differed from that code's by a mean 0.016 eV in r²SCAN+rVV10 (1.4% of their mean size), by 0.009 eV or less in HSE06-D3(BJ) and RPBE (under 1%), and by 0.031 eV in rev-vdW-DF2 (3%). In the 38 quickest of 64 cases that were repeated whole, r²SCAN+rVV10's values differed by a median 0.013 eV (1%). But three of those searches ended with another path or site, and had values up to fourfold, or 1.5 eV, apart. RPBE has no dispersion term, so can put a state that dispersion binds, as it does a large adsorbed molecule, far too high. The methods' agreement is therefore also counted without it."}], "members": [{"member": "Al(OH)₂", "note": "Its own record lists a doubt. Its largest rise ends at a product far above its lowest. It counts from a metastable hydroxide, unlike some other steps on grafted hydroxides, so a difference from those can be that of their forms. In such a lowest product the bridging O usually keeps an H, and the graft can gain a further bond to the surface, which the value includes.", "r²SCAN+rVV10": 1.83, "HSE06-D3(BJ)": 1.77, "rev-vdW-DF2": 1.72, "RPBE": 0.75, "ωB97M-V on a cluster": 1.86}, {"member": "B(OH)₂", "note": "Its own record lists a doubt.", "r²SCAN+rVV10": 1.78, "HSE06-D3(BJ)": 1.7, "rev-vdW-DF2": 1.69, "RPBE": 0.78, "ωB97M-V on a cluster": 1.8}, {"member": "Ga(OH)₂", "note": "Its own record lists a doubt. Its largest rise ends at a product far above its lowest. It counts from a metastable hydroxide, unlike some other steps on grafted hydroxides, so a difference from those can be that of their forms. In such a lowest product the bridging O usually keeps an H, and the graft can gain a further bond to the surface, which the value includes. DFT also found a path with no barrier, whose end or products lie higher.", "r²SCAN+rVV10": 1.81, "HSE06-D3(BJ)": 1.74, "rev-vdW-DF2": 1.71, "RPBE": 0.82, "ωB97M-V on a cluster": 1.85}, {"member": "Ge(OH)₃", "note": "A path with no barrier was found. The rise from the adsorbed complex is unknown."}, {"member": "In(OH)₂", "note": "Its own record lists a doubt. Its largest rise ends at a product far above its lowest. It counts from a metastable hydroxide, unlike some other steps on grafted hydroxides, so a difference from those can be that of their forms. In such a lowest product the bridging O usually keeps an H, and the graft can gain a further bond to the surface, which the value includes.", "r²SCAN+rVV10": 1.46, "HSE06-D3(BJ)": 1.38, "rev-vdW-DF2": 1.35, "RPBE": 0.28}, {"member": "La(OH)₂", "note": "Its own record lists a doubt. Its largest rise ends at a product far above its lowest. It counts from a metastable hydroxide, unlike some other steps on grafted hydroxides, so a difference from those can be that of their forms. In such a lowest product the bridging O usually keeps an H, and the graft can gain a further bond to the surface, which the value includes.", "r²SCAN+rVV10": 1.12, "HSE06-D3(BJ)": 1.0, "rev-vdW-DF2": 1.03, "RPBE": 0.55}, {"member": "Mg(OH)", "note": "Its own record lists a doubt. Its largest rise ends at a product far above its lowest. It counts from a metastable hydroxide, unlike some other steps on grafted hydroxides, so a difference from those can be that of their forms. In such a lowest product the bridging O usually keeps an H, and the graft can gain a further bond to the surface, which the value includes.", "r²SCAN+rVV10": 1.28, "HSE06-D3(BJ)": 1.22, "rev-vdW-DF2": 1.18, "RPBE": 0.23}, {"member": "Si(OH)₃", "note": "A path with no barrier was found. The rise from the adsorbed complex is unknown."}, {"member": "Sn(OH)₃", "note": "A path with no barrier was found. The rise from the adsorbed complex is unknown."}, {"member": "Ta(OH)₄", "note": "No saddle was found. Its own record lists a doubt. Its largest rise ends at a product far above its lowest. In such a lowest product the bridging O usually keeps an H, and the graft can gain a further bond to the surface, which the value includes.", "r²SCAN+rVV10": 0.89, "HSE06-D3(BJ)": 0.87, "rev-vdW-DF2": 0.83, "RPBE": 0.0}, {"member": "Y(OH)₂", "note": "Its own record lists a doubt. A ligand on its prepared surface had gained or lost an atom. Its largest rise ends at a product far above its lowest. In such a lowest product the bridging O usually keeps an H, and the graft can gain a further bond to the surface, which the value includes.", "r²SCAN+rVV10": 0.98, "HSE06-D3(BJ)": 0.9, "rev-vdW-DF2": 0.87, "RPBE": 0.47}, {"member": "Zn(OH)", "note": "Its own record lists a doubt. Its largest rise ends at a product far above its lowest. It counts from a metastable hydroxide, unlike some other steps on grafted hydroxides, so a difference from those can be that of their forms. In such a lowest product the bridging O usually keeps an H, and the graft can gain a further bond to the surface, which the value includes.", "r²SCAN+rVV10": 1.32, "HSE06-D3(BJ)": 1.24, "rev-vdW-DF2": 1.21, "RPBE": 0.26, "ωB97M-V on a cluster": 1.36}, {"member": "Zr(OH)₃", "note": "Its own record lists a doubt. Its largest rise ends at a product far above its lowest. In such a lowest product the bridging O usually keeps an H, and the graft can gain a further bond to the surface, which the value includes.", "r²SCAN+rVV10": 1.39, "HSE06-D3(BJ)": 1.34, "rev-vdW-DF2": 1.28, "RPBE": 0.24}], "agreement": {"margin": 0.03, "all methods but RPBE and ωB97M-V on a cluster": {"on_each_member's_sign": {"agree": 10, "disagree": 0}, "on_each_pair's_order": {"agree": 40, "disagree": 0, "too_close_to_tell": 5}}, "all methods": {"on_each_member's_sign": {"agree": 9, "disagree": 0, "too_close_to_tell": 1}, "on_each_pair's_order": {"agree": 29, "disagree": 8, "too_close_to_tell": 8}}, "HSE06-D3(BJ) against r²SCAN+rVV10": {"on_each_member's_sign": {"agree": 10, "disagree": 0}, "on_each_pair's_order": {"agree": 41, "disagree": 0, "too_close_to_tell": 4}, "mean_difference": -0.07, "mean_absolute_difference_as_percent_of_the_mean_size": 5.1, "mean_absolute_difference_in_changes_between_members_as_percent_of_their_mean_size": 7.0}, "rev-vdW-DF2 against r²SCAN+rVV10": {"on_each_member's_sign": {"agree": 10, "disagree": 0}, "on_each_pair's_order": {"agree": 41, "disagree": 0, "too_close_to_tell": 4}, "mean_difference": -0.099, "mean_absolute_difference_as_percent_of_the_mean_size": 7.1, "mean_absolute_difference_in_changes_between_members_as_percent_of_their_mean_size": 4.0}, "RPBE against r²SCAN+rVV10": {"on_each_member's_sign": {"agree": 9, "disagree": 0, "too_close_to_tell": 1}, "on_each_pair's_order": {"agree": 30, "disagree": 8, "too_close_to_tell": 7}, "mean_difference": -0.948, "mean_absolute_difference_as_percent_of_the_mean_size": 68.4, "mean_absolute_difference_in_changes_between_members_as_percent_of_their_mean_size": 62.2}, "ωB97M-V on a cluster against r²SCAN+rVV10": {"on_each_member's_sign": {"agree": 4, "disagree": 0}, "on_each_pair's_order": {"agree": 4, "disagree": 0, "too_close_to_tell": 2}, "mean_difference": 0.0325, "mean_absolute_difference_as_percent_of_the_mean_size": 1.9, "mean_absolute_difference_in_changes_between_members_as_percent_of_their_mean_size": 4.5}}}, {"quantity": "the saddle's energy from the gas, in eV", "methods_and_checks": [{"for": ["Al(OH)₂", "B(OH)₂", "Ga(OH)₂", "Ge(OH)₃", "Si(OH)₃", "Sn(OH)₃", "Zn(OH)"], "about": "Plane-wave PAW DFT on slabs in VASP 6.6.1, with no zero-point terms. A learned potential proposed the structures, r²SCAN+rVV10 converged them, and any other method is a single point on those. This sort of step missed our check against measurements. Against 4 measured apparent activation energies, of silanes with silica's OH and of water with Al–CH₃, with zero-point terms added, r²SCAN+rVV10 was off by 0.27 eV on average (31% of their mean size), and too low in 2. On the same structures the error was 0.26 eV (30%) in HSE06-D3(BJ), 0.28 eV (33%) in rev-vdW-DF2, 0.48 eV (56%) in RPBE. Of 5 differences over 0.3 eV between those cases, r²SCAN+rVV10 had the right sign in 3, and was off by 0.45 eV (55%) on average. One reference was measured in supercritical CO₂, and one is our slope through two measured rates. No barrier of a metal precursor, or on a nitride, was checked. As a rough test of energies, one molecule's ligand exchanges in r²SCAN+rVV10 released this share of a whole cycle's measured heat, which includes the film's condensation: 72% for Al₂O₃. These checks, and any counts of repeated searches, are from calculations in our DFT code, another code. On our DFT code's structures for 81 cases, VASP's barriers and energies differed from that code's by a mean 0.016 eV in r²SCAN+rVV10 (1.4% of their mean size), by 0.009 eV or less in HSE06-D3(BJ) and RPBE (under 1%), and by 0.031 eV in rev-vdW-DF2 (3%). In the 38 quickest of 64 cases that were repeated whole, r²SCAN+rVV10's values differed by a median 0.013 eV (1%). But three of those searches ended with another path or site, and had values up to fourfold, or 1.5 eV, apart. RPBE has no dispersion term, so can put a state that dispersion binds, as it does a large adsorbed molecule, far too high. The methods' agreement is therefore also counted without it. A value “on a cluster” is a hybrid's on the slab, corrected to the named method on a cluster that is cut from it, and so isn't independent of that hybrid's."}, {"for": ["In(OH)₂", "La(OH)₂", "Mg(OH)", "Ta(OH)₄", "Y(OH)₂", "Zr(OH)₃"], "about": "Plane-wave PAW DFT on slabs in VASP 6.6.1, with no zero-point terms. A learned potential proposed the structures, r²SCAN+rVV10 converged them, and any other method is a single point on those. This sort of step missed our check against measurements. Against 4 measured apparent activation energies, of silanes with silica's OH and of water with Al–CH₃, with zero-point terms added, r²SCAN+rVV10 was off by 0.27 eV on average (31% of their mean size), and too low in 2. On the same structures the error was 0.26 eV (30%) in HSE06-D3(BJ), 0.28 eV (33%) in rev-vdW-DF2, 0.48 eV (56%) in RPBE. Of 5 differences over 0.3 eV between those cases, r²SCAN+rVV10 had the right sign in 3, and was off by 0.45 eV (55%) on average. One reference was measured in supercritical CO₂, and one is our slope through two measured rates. No barrier of a metal precursor, or on a nitride, was checked. As a rough test of energies, one molecule's ligand exchanges in r²SCAN+rVV10 released this share of a whole cycle's measured heat, which includes the film's condensation: 72% for Al₂O₃. These checks, and any counts of repeated searches, are from calculations in our DFT code, another code. On our DFT code's structures for 81 cases, VASP's barriers and energies differed from that code's by a mean 0.016 eV in r²SCAN+rVV10 (1.4% of their mean size), by 0.009 eV or less in HSE06-D3(BJ) and RPBE (under 1%), and by 0.031 eV in rev-vdW-DF2 (3%). In the 38 quickest of 64 cases that were repeated whole, r²SCAN+rVV10's values differed by a median 0.013 eV (1%). But three of those searches ended with another path or site, and had values up to fourfold, or 1.5 eV, apart. RPBE has no dispersion term, so can put a state that dispersion binds, as it does a large adsorbed molecule, far too high. The methods' agreement is therefore also counted without it."}], "members": [{"member": "Al(OH)₂", "note": "Its value was withheld."}, {"member": "B(OH)₂", "note": "Its own record lists a doubt.", "r²SCAN+rVV10": -1.52, "HSE06-D3(BJ)": -1.39, "rev-vdW-DF2": -1.37, "RPBE": 0.32, "ωB97M-V on a cluster": -1.56}, {"member": "Ga(OH)₂", "note": "Its value was withheld."}, {"member": "Ge(OH)₃", "note": "A path with no barrier was found."}, {"member": "In(OH)₂", "note": "Its value was withheld."}, {"member": "La(OH)₂", "note": "Its value was withheld."}, {"member": "Mg(OH)", "note": "Its own record lists a doubt. Its largest rise ends at a product far above its lowest. It counts from a metastable hydroxide, unlike some other steps on grafted hydroxides, so a difference from those can be that of their forms. In such a lowest product the bridging O usually keeps an H, and the graft can gain a further bond to the surface, which the value includes.", "r²SCAN+rVV10": -1.65, "HSE06-D3(BJ)": -1.64, "rev-vdW-DF2": -1.46, "RPBE": -0.23}, {"member": "Si(OH)₃", "note": "A path with no barrier was found."}, {"member": "Sn(OH)₃", "note": "A path with no barrier was found."}, {"member": "Ta(OH)₄", "note": "A path with no barrier was found."}, {"member": "Y(OH)₂", "note": "Its value was withheld."}, {"member": "Zn(OH)", "note": "Its own record lists a doubt. Its largest rise ends at a product far above its lowest. It counts from a metastable hydroxide, unlike some other steps on grafted hydroxides, so a difference from those can be that of their forms. In such a lowest product the bridging O usually keeps an H, and the graft can gain a further bond to the surface, which the value includes.", "r²SCAN+rVV10": -1.68, "HSE06-D3(BJ)": -1.62, "rev-vdW-DF2": -1.46, "RPBE": 0.0, "ωB97M-V on a cluster": -1.67}, {"member": "Zr(OH)₃", "note": "Its own record lists a doubt. Its largest rise ends at a product far above its lowest. In such a lowest product the bridging O usually keeps an H, and the graft can gain a further bond to the surface, which the value includes.", "r²SCAN+rVV10": -2.02, "HSE06-D3(BJ)": -1.87, "rev-vdW-DF2": -1.76, "RPBE": 0.23}], "agreement": {"margin": 0.03, "all methods but RPBE and ωB97M-V on a cluster": {"on_each_member's_sign": {"agree": 4, "disagree": 0}, "on_each_pair's_order": {"agree": 5, "disagree": 0, "too_close_to_tell": 1}}, "all methods": {"on_each_member's_sign": {"agree": 1, "disagree": 2, "too_close_to_tell": 1}, "on_each_pair's_order": {"agree": 3, "disagree": 2, "too_close_to_tell": 1}}, "HSE06-D3(BJ) against r²SCAN+rVV10": {"on_each_member's_sign": {"agree": 4, "disagree": 0}, "on_each_pair's_order": {"agree": 5, "disagree": 0, "too_close_to_tell": 1}, "mean_difference": 0.0875, "mean_absolute_difference_as_percent_of_the_mean_size": 5.1, "mean_absolute_difference_in_changes_between_members_as_percent_of_their_mean_size": 32.0}, "rev-vdW-DF2 against r²SCAN+rVV10": {"on_each_member's_sign": {"agree": 4, "disagree": 0}, "on_each_pair's_order": {"agree": 5, "disagree": 0, "too_close_to_tell": 1}, "mean_difference": 0.205, "mean_absolute_difference_as_percent_of_the_mean_size": 11.9, "mean_absolute_difference_in_changes_between_members_as_percent_of_their_mean_size": 23.5}, "RPBE against r²SCAN+rVV10": {"on_each_member's_sign": {"agree": 1, "disagree": 2, "too_close_to_tell": 1}, "on_each_pair's_order": {"agree": 3, "disagree": 2, "too_close_to_tell": 1}, "mean_difference": 1.8, "mean_absolute_difference_as_percent_of_the_mean_size": 104.7, "mean_absolute_difference_in_changes_between_members_as_percent_of_their_mean_size": 173.2}, "ωB97M-V on a cluster against r²SCAN+rVV10": {"on_each_member's_sign": {"agree": 2, "disagree": 0}, "on_each_pair's_order": {"agree": 1, "disagree": 0}, "mean_difference": -0.015, "mean_absolute_difference_as_percent_of_the_mean_size": 1.6, "mean_absolute_difference_in_changes_between_members_as_percent_of_their_mean_size": 31.3}}}, {"quantity": "the adsorption energy, in eV", "methods_and_checks": [{"for": ["Al(OH)₂", "B(OH)₂", "Ga(OH)₂", "Ge(OH)₃", "Si(OH)₃", "Sn(OH)₃", "Zn(OH)"], "about": "Plane-wave PAW DFT on slabs in VASP 6.6.1, with no zero-point terms. A learned potential proposed the structures, r²SCAN+rVV10 converged them, and any other method is a single point on those. This sort of step missed our check against measurements. Against 4 measured apparent activation energies, of silanes with silica's OH and of water with Al–CH₃, with zero-point terms added, r²SCAN+rVV10 was off by 0.27 eV on average (31% of their mean size), and too low in 2. On the same structures the error was 0.26 eV (30%) in HSE06-D3(BJ), 0.28 eV (33%) in rev-vdW-DF2, 0.48 eV (56%) in RPBE. Of 5 differences over 0.3 eV between those cases, r²SCAN+rVV10 had the right sign in 3, and was off by 0.45 eV (55%) on average. One reference was measured in supercritical CO₂, and one is our slope through two measured rates. No barrier of a metal precursor, or on a nitride, was checked. As a rough test of energies, one molecule's ligand exchanges in r²SCAN+rVV10 released this share of a whole cycle's measured heat, which includes the film's condensation: 72% for Al₂O₃. These checks, and any counts of repeated searches, are from calculations in our DFT code, another code. On our DFT code's structures for 81 cases, VASP's barriers and energies differed from that code's by a mean 0.016 eV in r²SCAN+rVV10 (1.4% of their mean size), by 0.009 eV or less in HSE06-D3(BJ) and RPBE (under 1%), and by 0.031 eV in rev-vdW-DF2 (3%). In the 38 quickest of 64 cases that were repeated whole, r²SCAN+rVV10's values differed by a median 0.013 eV (1%). But three of those searches ended with another path or site, and had values up to fourfold, or 1.5 eV, apart. RPBE has no dispersion term, so can put a state that dispersion binds, as it does a large adsorbed molecule, far too high. The methods' agreement is therefore also counted without it. A value “on a cluster” is a hybrid's on the slab, corrected to the named method on a cluster that is cut from it, and so isn't independent of that hybrid's."}, {"for": ["In(OH)₂", "La(OH)₂", "Mg(OH)", "Y(OH)₂", "Zr(OH)₃"], "about": "Plane-wave PAW DFT on slabs in VASP 6.6.1, with no zero-point terms. A learned potential proposed the structures, r²SCAN+rVV10 converged them, and any other method is a single point on those. This sort of step missed our check against measurements. Against 4 measured apparent activation energies, of silanes with silica's OH and of water with Al–CH₃, with zero-point terms added, r²SCAN+rVV10 was off by 0.27 eV on average (31% of their mean size), and too low in 2. On the same structures the error was 0.26 eV (30%) in HSE06-D3(BJ), 0.28 eV (33%) in rev-vdW-DF2, 0.48 eV (56%) in RPBE. Of 5 differences over 0.3 eV between those cases, r²SCAN+rVV10 had the right sign in 3, and was off by 0.45 eV (55%) on average. One reference was measured in supercritical CO₂, and one is our slope through two measured rates. No barrier of a metal precursor, or on a nitride, was checked. As a rough test of energies, one molecule's ligand exchanges in r²SCAN+rVV10 released this share of a whole cycle's measured heat, which includes the film's condensation: 72% for Al₂O₃. These checks, and any counts of repeated searches, are from calculations in our DFT code, another code. On our DFT code's structures for 81 cases, VASP's barriers and energies differed from that code's by a mean 0.016 eV in r²SCAN+rVV10 (1.4% of their mean size), by 0.009 eV or less in HSE06-D3(BJ) and RPBE (under 1%), and by 0.031 eV in rev-vdW-DF2 (3%). In the 38 quickest of 64 cases that were repeated whole, r²SCAN+rVV10's values differed by a median 0.013 eV (1%). But three of those searches ended with another path or site, and had values up to fourfold, or 1.5 eV, apart. RPBE has no dispersion term, so can put a state that dispersion binds, as it does a large adsorbed molecule, far too high. The methods' agreement is therefore also counted without it."}], "members": [{"member": "Al(OH)₂", "note": "Its own record lists a doubt. In its adsorbed state a bond of the surface's own has already changed. Its largest rise ends at a product far above its lowest. It counts from a metastable hydroxide, unlike some other steps on grafted hydroxides, so a difference from those can be that of their forms. In such a lowest product the bridging O usually keeps an H, and the graft can gain a further bond to the surface, which the value includes.", "r²SCAN+rVV10": -2.27, "HSE06-D3(BJ)": -2.31, "rev-vdW-DF2": -2.06, "RPBE": -0.55, "ωB97M-V on a cluster": -2.38}, {"member": "B(OH)₂", "note": "Its own record lists a doubt.", "r²SCAN+rVV10": -2.0, "HSE06-D3(BJ)": -1.93, "rev-vdW-DF2": -1.84, "RPBE": -0.29, "ωB97M-V on a cluster": -2.18}, {"member": "Ga(OH)₂", "note": "Its own record lists a doubt. In its adsorbed state a bond of the surface's own has already changed. Its largest rise ends at a product far above its lowest. It counts from a metastable hydroxide, unlike some other steps on grafted hydroxides, so a difference from those can be that of their forms. In such a lowest product the bridging O usually keeps an H, and the graft can gain a further bond to the surface, which the value includes.", "r²SCAN+rVV10": -2.45, "HSE06-D3(BJ)": -2.41, "rev-vdW-DF2": -2.22, "RPBE": -0.58, "ωB97M-V on a cluster": -2.56}, {"member": "Ge(OH)₃", "r²SCAN+rVV10": -1.65, "HSE06-D3(BJ)": -1.53, "rev-vdW-DF2": -1.52, "RPBE": 0.11, "ωB97M-V on a cluster": -1.55}, {"member": "In(OH)₂", "note": "Its own record lists a doubt. Its largest rise ends at a product far above its lowest. It counts from a metastable hydroxide, unlike some other steps on grafted hydroxides, so a difference from those can be that of their forms. In such a lowest product the bridging O usually keeps an H, and the graft can gain a further bond to the surface, which the value includes.", "r²SCAN+rVV10": -2.35, "HSE06-D3(BJ)": -2.2, "rev-vdW-DF2": -2.06, "RPBE": -0.32}, {"member": "La(OH)₂", "note": "Its own record lists a doubt. In its adsorbed state a bond of the surface's own has already changed. Its largest rise ends at a product far above its lowest. It counts from a metastable hydroxide, unlike some other steps on grafted hydroxides, so a difference from those can be that of their forms. In such a lowest product the bridging O usually keeps an H, and the graft can gain a further bond to the surface, which the value includes.", "r²SCAN+rVV10": -2.71, "HSE06-D3(BJ)": -2.62, "rev-vdW-DF2": -2.43, "RPBE": -0.38}, {"member": "Mg(OH)", "note": "Its own record lists a doubt. Its largest rise ends at a product far above its lowest. It counts from a metastable hydroxide, unlike some other steps on grafted hydroxides, so a difference from those can be that of their forms. In such a lowest product the bridging O usually keeps an H, and the graft can gain a further bond to the surface, which the value includes.", "r²SCAN+rVV10": -2.38, "HSE06-D3(BJ)": -2.29, "rev-vdW-DF2": -2.05, "RPBE": -0.22}, {"member": "Si(OH)₃", "r²SCAN+rVV10": -1.63, "HSE06-D3(BJ)": -1.52, "rev-vdW-DF2": -1.5, "RPBE": 0.12, "ωB97M-V on a cluster": -1.54}, {"member": "Sn(OH)₃", "note": "Its own record lists a doubt. It counts from a metastable hydroxide, unlike some other steps on grafted hydroxides, so a difference from those can be that of their forms. In such a lowest product the bridging O usually keeps an H, and the graft can gain a further bond to the surface, which the value includes.", "r²SCAN+rVV10": -2.68, "HSE06-D3(BJ)": -2.46, "rev-vdW-DF2": -2.37, "RPBE": -0.37, "ωB97M-V on a cluster": -2.74}, {"member": "Y(OH)₂", "note": "Its own record lists a doubt. A ligand on its prepared surface had gained or lost an atom. Its largest rise ends at a product far above its lowest. In such a lowest product the bridging O usually keeps an H, and the graft can gain a further bond to the surface, which the value includes.", "r²SCAN+rVV10": -2.04, "HSE06-D3(BJ)": -1.89, "rev-vdW-DF2": -1.78, "RPBE": -0.32}, {"member": "Zn(OH)", "note": "Its own record lists a doubt. Its largest rise ends at a product far above its lowest. It counts from a metastable hydroxide, unlike some other steps on grafted hydroxides, so a difference from those can be that of their forms. In such a lowest product the bridging O usually keeps an H, and the graft can gain a further bond to the surface, which the value includes.", "r²SCAN+rVV10": -1.99, "HSE06-D3(BJ)": -1.89, "rev-vdW-DF2": -1.69, "RPBE": 0.0, "ωB97M-V on a cluster": -2.09}, {"member": "Zr(OH)₃", "note": "Its own record lists a doubt. Its largest rise ends at a product far above its lowest. In such a lowest product the bridging O usually keeps an H, and the graft can gain a further bond to the surface, which the value includes.", "r²SCAN+rVV10": -2.16, "HSE06-D3(BJ)": -2.0, "rev-vdW-DF2": -1.84, "RPBE": 0.19}], "agreement": {"margin": 0.03, "all methods but RPBE and ωB97M-V on a cluster": {"on_each_member's_sign": {"agree": 12, "disagree": 0}, "on_each_pair's_order": {"agree": 57, "disagree": 2, "too_close_to_tell": 7}}, "all methods": {"on_each_member's_sign": {"agree": 8, "disagree": 3, "too_close_to_tell": 1}, "on_each_pair's_order": {"agree": 44, "disagree": 15, "too_close_to_tell": 7}}, "HSE06-D3(BJ) against r²SCAN+rVV10": {"on_each_member's_sign": {"agree": 12, "disagree": 0}, "on_each_pair's_order": {"agree": 58, "disagree": 2, "too_close_to_tell": 6}, "mean_difference": 0.105, "mean_absolute_difference_as_percent_of_the_mean_size": 5.1, "mean_absolute_difference_in_changes_between_members_as_percent_of_their_mean_size": 17.9}, "rev-vdW-DF2 against r²SCAN+rVV10": {"on_each_member's_sign": {"agree": 12, "disagree": 0}, "on_each_pair's_order": {"agree": 58, "disagree": 1, "too_close_to_tell": 7}, "mean_difference": 0.246, "mean_absolute_difference_as_percent_of_the_mean_size": 11.2, "mean_absolute_difference_in_changes_between_members_as_percent_of_their_mean_size": 20.5}, "RPBE against r²SCAN+rVV10": {"on_each_member's_sign": {"agree": 8, "disagree": 3, "too_close_to_tell": 1}, "on_each_pair's_order": {"agree": 45, "disagree": 13, "too_close_to_tell": 8}, "mean_difference": 1.97, "mean_absolute_difference_as_percent_of_the_mean_size": 90.1, "mean_absolute_difference_in_changes_between_members_as_percent_of_their_mean_size": 71.9}, "ωB97M-V on a cluster against r²SCAN+rVV10": {"on_each_member's_sign": {"agree": 7, "disagree": 0}, "on_each_pair's_order": {"agree": 19, "disagree": 0, "too_close_to_tell": 2}, "mean_difference": -0.0529, "mean_absolute_difference_as_percent_of_the_mean_size": 5.1, "mean_absolute_difference_in_changes_between_members_as_percent_of_their_mean_size": 25.6}}}, {"quantity": "the reaction energy, in eV", "methods_and_checks": [{"for": ["Al(OH)₂", "B(OH)₂", "Ga(OH)₂", "Ge(OH)₃", "Si(OH)₃", "Sn(OH)₃", "Zn(OH)"], "about": "Plane-wave PAW DFT on slabs in VASP 6.6.1, with no zero-point terms. A learned potential proposed the structures, r²SCAN+rVV10 converged them, and any other method is a single point on those. This sort of step missed our check against measurements. Against 4 measured apparent activation energies, of silanes with silica's OH and of water with Al–CH₃, with zero-point terms added, r²SCAN+rVV10 was off by 0.27 eV on average (31% of their mean size), and too low in 2. On the same structures the error was 0.26 eV (30%) in HSE06-D3(BJ), 0.28 eV (33%) in rev-vdW-DF2, 0.48 eV (56%) in RPBE. Of 5 differences over 0.3 eV between those cases, r²SCAN+rVV10 had the right sign in 3, and was off by 0.45 eV (55%) on average. One reference was measured in supercritical CO₂, and one is our slope through two measured rates. No barrier of a metal precursor, or on a nitride, was checked. As a rough test of energies, one molecule's ligand exchanges in r²SCAN+rVV10 released this share of a whole cycle's measured heat, which includes the film's condensation: 72% for Al₂O₃. These checks, and any counts of repeated searches, are from calculations in our DFT code, another code. On our DFT code's structures for 81 cases, VASP's barriers and energies differed from that code's by a mean 0.016 eV in r²SCAN+rVV10 (1.4% of their mean size), by 0.009 eV or less in HSE06-D3(BJ) and RPBE (under 1%), and by 0.031 eV in rev-vdW-DF2 (3%). In the 38 quickest of 64 cases that were repeated whole, r²SCAN+rVV10's values differed by a median 0.013 eV (1%). But three of those searches ended with another path or site, and had values up to fourfold, or 1.5 eV, apart. RPBE has no dispersion term, so can put a state that dispersion binds, as it does a large adsorbed molecule, far too high. The methods' agreement is therefore also counted without it. A value “on a cluster” is a hybrid's on the slab, corrected to the named method on a cluster that is cut from it, and so isn't independent of that hybrid's."}, {"for": ["In(OH)₂", "La(OH)₂", "Mg(OH)", "Ta(OH)₄", "Y(OH)₂", "Zr(OH)₃"], "about": "Plane-wave PAW DFT on slabs in VASP 6.6.1, with no zero-point terms. A learned potential proposed the structures, r²SCAN+rVV10 converged them, and any other method is a single point on those. This sort of step missed our check against measurements. Against 4 measured apparent activation energies, of silanes with silica's OH and of water with Al–CH₃, with zero-point terms added, r²SCAN+rVV10 was off by 0.27 eV on average (31% of their mean size), and too low in 2. On the same structures the error was 0.26 eV (30%) in HSE06-D3(BJ), 0.28 eV (33%) in rev-vdW-DF2, 0.48 eV (56%) in RPBE. Of 5 differences over 0.3 eV between those cases, r²SCAN+rVV10 had the right sign in 3, and was off by 0.45 eV (55%) on average. One reference was measured in supercritical CO₂, and one is our slope through two measured rates. No barrier of a metal precursor, or on a nitride, was checked. As a rough test of energies, one molecule's ligand exchanges in r²SCAN+rVV10 released this share of a whole cycle's measured heat, which includes the film's condensation: 72% for Al₂O₃. These checks, and any counts of repeated searches, are from calculations in our DFT code, another code. On our DFT code's structures for 81 cases, VASP's barriers and energies differed from that code's by a mean 0.016 eV in r²SCAN+rVV10 (1.4% of their mean size), by 0.009 eV or less in HSE06-D3(BJ) and RPBE (under 1%), and by 0.031 eV in rev-vdW-DF2 (3%). In the 38 quickest of 64 cases that were repeated whole, r²SCAN+rVV10's values differed by a median 0.013 eV (1%). But three of those searches ended with another path or site, and had values up to fourfold, or 1.5 eV, apart. RPBE has no dispersion term, so can put a state that dispersion binds, as it does a large adsorbed molecule, far too high. The methods' agreement is therefore also counted without it."}], "members": [{"member": "Al(OH)₂", "note": "Its own record lists a doubt. Its largest rise ends at a product far above its lowest. It counts from a metastable hydroxide, unlike some other steps on grafted hydroxides, so a difference from those can be that of their forms. In such a lowest product the bridging O usually keeps an H, and the graft can gain a further bond to the surface, which the value includes.", "r²SCAN+rVV10": -2.2, "HSE06-D3(BJ)": -2.21, "rev-vdW-DF2": -2.0, "RPBE": -1.01}, {"member": "B(OH)₂", "note": "Its own record lists a doubt.", "r²SCAN+rVV10": -1.49, "HSE06-D3(BJ)": -1.51, "rev-vdW-DF2": -1.34, "RPBE": -0.38}, {"member": "Ga(OH)₂", "note": "Its own record lists a doubt. Its largest rise ends at a product far above its lowest. It counts from a metastable hydroxide, unlike some other steps on grafted hydroxides, so a difference from those can be that of their forms. In such a lowest product the bridging O usually keeps an H, and the graft can gain a further bond to the surface, which the value includes.", "r²SCAN+rVV10": -2.1, "HSE06-D3(BJ)": -2.11, "rev-vdW-DF2": -1.94, "RPBE": -1.2}, {"member": "Ge(OH)₃", "note": "In RPBE another of its products lies lower.", "r²SCAN+rVV10": -1.58, "HSE06-D3(BJ)": -1.57, "rev-vdW-DF2": -1.4, "RPBE": -0.37}, {"member": "In(OH)₂", "note": "Its own record lists a doubt. In RPBE another of its products lies lower. Its largest rise ends at a product far above its lowest. It counts from a metastable hydroxide, unlike some other steps on grafted hydroxides, so a difference from those can be that of their forms. In such a lowest product the bridging O usually keeps an H, and the graft can gain a further bond to the surface, which the value includes.", "r²SCAN+rVV10": -2.67, "HSE06-D3(BJ)": -2.5, "rev-vdW-DF2": -2.36, "RPBE": -0.8}, {"member": "La(OH)₂", "note": "Its own record lists a doubt. Its largest rise ends at a product far above its lowest. It counts from a metastable hydroxide, unlike some other steps on grafted hydroxides, so a difference from those can be that of their forms. In such a lowest product the bridging O usually keeps an H, and the graft can gain a further bond to the surface, which the value includes.", "r²SCAN+rVV10": -2.84, "HSE06-D3(BJ)": -2.84, "rev-vdW-DF2": -2.57, "RPBE": -1.37}, {"member": "Mg(OH)", "note": "Its own record lists a doubt. In RPBE another of its products lies lower. Its largest rise ends at a product far above its lowest. It counts from a metastable hydroxide, unlike some other steps on grafted hydroxides, so a difference from those can be that of their forms. In such a lowest product the bridging O usually keeps an H, and the graft can gain a further bond to the surface, which the value includes.", "r²SCAN+rVV10": -2.3, "HSE06-D3(BJ)": -2.32, "rev-vdW-DF2": -2.03, "RPBE": -0.97}, {"member": "Si(OH)₃", "r²SCAN+rVV10": -1.64, "HSE06-D3(BJ)": -1.71, "rev-vdW-DF2": -1.54, "RPBE": -0.88}, {"member": "Sn(OH)₃", "note": "Its own record lists a doubt. It counts from a metastable hydroxide, unlike some other steps on grafted hydroxides, so a difference from those can be that of their forms. In such a lowest product the bridging O usually keeps an H, and the graft can gain a further bond to the surface, which the value includes.", "r²SCAN+rVV10": -2.41, "HSE06-D3(BJ)": -2.31, "rev-vdW-DF2": -2.14, "RPBE": -0.74}, {"member": "Ta(OH)₄", "note": "Its own record lists a doubt. Its largest rise ends at a product far above its lowest. In such a lowest product the bridging O usually keeps an H, and the graft can gain a further bond to the surface, which the value includes.", "r²SCAN+rVV10": -2.18, "HSE06-D3(BJ)": -2.13, "rev-vdW-DF2": -1.94, "RPBE": -1.07}, {"member": "Y(OH)₂", "note": "Its own record lists a doubt. A ligand on its prepared surface had gained or lost an atom. Its largest rise ends at a product far above its lowest. In such a lowest product the bridging O usually keeps an H, and the graft can gain a further bond to the surface, which the value includes.", "r²SCAN+rVV10": -2.65, "HSE06-D3(BJ)": -2.65, "rev-vdW-DF2": -2.42, "RPBE": -1.28}, {"member": "Zn(OH)", "note": "Its own record lists a doubt. In RPBE another of its products lies lower. Its largest rise ends at a product far above its lowest. It counts from a metastable hydroxide, unlike some other steps on grafted hydroxides, so a difference from those can be that of their forms. In such a lowest product the bridging O usually keeps an H, and the graft can gain a further bond to the surface, which the value includes.", "r²SCAN+rVV10": -2.4, "HSE06-D3(BJ)": -2.27, "rev-vdW-DF2": -2.08, "RPBE": -0.62}, {"member": "Zr(OH)₃", "note": "Its own record lists a doubt. Its largest rise ends at a product far above its lowest. In such a lowest product the bridging O usually keeps an H, and the graft can gain a further bond to the surface, which the value includes.", "r²SCAN+rVV10": -2.35, "HSE06-D3(BJ)": -2.29, "rev-vdW-DF2": -2.07, "RPBE": -0.92}], "agreement": {"margin": 0.03, "all methods but RPBE": {"on_each_member's_sign": {"agree": 13, "disagree": 0}, "on_each_pair's_order": {"agree": 68, "disagree": 1, "too_close_to_tell": 9}}, "all methods": {"on_each_member's_sign": {"agree": 13, "disagree": 0}, "on_each_pair's_order": {"agree": 47, "disagree": 28, "too_close_to_tell": 3}}, "HSE06-D3(BJ) against r²SCAN+rVV10": {"on_each_member's_sign": {"agree": 13, "disagree": 0}, "on_each_pair's_order": {"agree": 69, "disagree": 1, "too_close_to_tell": 8}, "mean_difference": 0.03, "mean_absolute_difference_as_percent_of_the_mean_size": 2.3, "mean_absolute_difference_in_changes_between_members_as_percent_of_their_mean_size": 15.8}, "rev-vdW-DF2 against r²SCAN+rVV10": {"on_each_member's_sign": {"agree": 13, "disagree": 0}, "on_each_pair's_order": {"agree": 72, "disagree": 0, "too_close_to_tell": 6}, "mean_difference": 0.229, "mean_absolute_difference_as_percent_of_the_mean_size": 10.3, "mean_absolute_difference_in_changes_between_members_as_percent_of_their_mean_size": 16.0}, "RPBE against r²SCAN+rVV10": {"on_each_member's_sign": {"agree": 13, "disagree": 0}, "on_each_pair's_order": {"agree": 47, "disagree": 27, "too_close_to_tell": 4}, "mean_difference": 1.32, "mean_absolute_difference_as_percent_of_the_mean_size": 59.7, "mean_absolute_difference_in_changes_between_members_as_percent_of_their_mean_size": 78.6}}}]}